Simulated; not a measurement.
{"formula": "Hf2TiIr2In3", "space_group": "Amm2", "property": "electric field gradients and quadrupole couplings", "method": {"name": "r²SCAN", "program": "dft", "known_error": "These runs use's own PAW data, which differ from the ground state's."}, "notes": ["The gradients are for atoms at rest. Vzz is the tensor's principal value of largest size. A coupling is the size of eQVzz/h, for the isotope's tabulated quadrupole moment Q (Stone, IAEA, INDC(NDS)-0833, 2021). A site's number counts its element's sites in the structure's order.", "Spin–orbit coupling is left out, which can move the gradients at and beside Hf, Ir and In. In our tests it moved some heavy elements' by next to nothing, and Bi's in Bi₂Se₃ by over half."], "caution": "Some of these results are doubtful; see the notes after them.", "values": {"sites": {"Hf": {"Vzz_1e21_V_per_m2": 29.8, "asymmetry": 0.31, "isotope": "177Hf", "quadrupole_coupling_size_MHz": 2430, "highest_NQR_line_MHz": 516}, "Ti": {"Vzz_1e21_V_per_m2": 4.91, "asymmetry": 0.38, "isotope": "49Ti", "quadrupole_coupling_size_MHz": 29.4, "highest_NQR_line_MHz": 6.2}, "Ir": {"Vzz_1e21_V_per_m2": 19.1, "asymmetry": 0.27, "Vzz_axis": "along a", "isotope": "191Ir", "quadrupole_coupling_size_MHz": 376, "highest_NQR_line_MHz": 190}, "In1": {"Vzz_1e21_V_per_m2": -9.95, "asymmetry": 0.24, "isotope": "115In", "quadrupole_coupling_size_MHz": 186, "highest_NQR_line_MHz": 30.8}, "In2": {"Vzz_1e21_V_per_m2": -7.49, "asymmetry": 0.27, "isotope": "115In", "quadrupole_coupling_size_MHz": 140, "highest_NQR_line_MHz": 23.2}}}, "structure": {"cell": {"a": 3.158, "b": 12.973, "c": 7.436}, "sites": [["Hf", "4d", 0, 0.2101, 0], ["Ti", "2a", 0, 0, 0.37], ["Ir", "4e", 0.5, 0.1625, 0.2933], ["In", "2b", 0.5, 0, 0.0274], ["In", "4e", 0.5, 0.1139, 0.673]], "relaxed_in": "r²SCAN", "starting_structure": "a calculated one from the Open Quantum Materials Database"}, "ground_state": {"method": "r²SCAN", "program": "dft", "energy_above_hull_meV_per_atom": 14, "magnetic_order": "none"}, "notes_on_the_results": {"notes": ["By Löwdin's projections in the DFT code, Ir's d orbitals hold 7.99 electrons, and dxy + dx²−y² − (dxz + dyz)/2 − dz² is +0.10, with z along the axis of Vzz. These counts move charge from anions to cations, so they compare only between sites with like neighbours, and to about 0.03 electron. A positive imbalance makes Vzz more positive, but uneven p orbitals, which aren't counted, often outweigh it.", "The gradient at Ir is less sure than the known error says.", "At Hf, Ti, In1 and In2, a coarser mesh of k-points may change the gradient by up to a quarter, or by 0.04 × 10²¹ V/m² where it is small."]}, "run_times": {"this_property": ["r²SCAN single point with electric field gradients (8 atoms, 2,688 k-points): 86 s on 16 vCPUs (Intel Xeon).", "r²SCAN single point with electric field gradients on a coarser k-mesh as a check (8 atoms, 1,200 k-points): 3.5 min on 4 vCPUs (Intel Xeon).", "r²SCAN single point (8 atoms, 600 k-points): 58 s on 4 vCPUs (AMD EPYC).", "Together these used 41 vCPU-minutes."]}}